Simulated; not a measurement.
{"material": "P6₃/mmc NiSb(0001) on Pmmn Cu₃Sn(001)", "family": "joints between two conductors", "design": {"substrate": "Cu3Sn", "film": "NiSb", "fit": 1}, "method": "One abrupt interface between two stoichiometric slabs in vacuum, at 0 K, with the film strained to the substrate. Indices are on the axes of each space group's standard setting. Each crystal was relaxed beforehand in r²SCAN+rVV10 in VASP. The learned potential PET-MAD ranked its faces and endings, and with D3 chose the arrangement, and but for magnetic metals and some other magnets set the film's thinning and inner displacements and each slab's far face, which DFT holds as they are. r²SCAN+rVV10 in our DFT code (PAW, 480 eV, dipole correction) relaxed up to 6 Å on each side of the interface, and the same atoms of each slab alone, for up to three pairs of endings. The values are those of the pair with the highest work of separation less the cost of its two cuts, which is the potential's less what the bare slabs gain in DFT.", "check_against_measurements": {"summary": "The works were compared with published values for 30 pairs. The 6 pairs of solid elements, whose values rest on estimated surface energies, were 0.27 J/m² off (root mean square), but the 24 of a metal on a carbide, nitride or boride, mostly measured as liquid drops and then raised by 28% (the median by which the solid metals' calculated surface energies exceed their liquids' measured surface tensions), were 1.3 J/m² too high on average, and their differences hardly beat predicting none (1.15 against 1.26 J/m²). The work functions of 41 faces, nearly all of elements, were 0.31 eV off, and 0.11 eV too low on average. Works between other compounds, and the distance, are unchecked. About a fifth of the library was added after this comparison: most of its magnets, ordered alloys and semimetals, every crystal of over 24 atoms, and those with Pr, Nd or a noble gas.", "properties": {"work of separation": {"bar": "missed, with an error in a change of 1.18 J/m², against a bar of 0.45 and 1.44 for predicting no change", "least_change_taken_as_resolved": "1.45 J/m²"}, "contact potential": {"bar": "missed, with an error in a change of 0.41 eV, against a bar of 0.30 and 0.82 for predicting no change", "least_change_taken_as_resolved": "0.45 eV"}}}, "warnings": ["Nothing tests how far the two crystals would react in time, or whether this interface could be grown. Other faces, endings or oxygen contents can give very different values."], "caution": "Some of these results are doubtful; see the notes after them.", "substrate": {"formula": "Cu3Sn", "space_group": "Pmmn", "lattice_lengths_A": [4.282, 5.459, 4.757], "face": "(001)", "cells_in_the_ending": 1, "outer_planes_before_relaxing": "CuSn, Cu₂ at 0.9 Å, Cu₂ at 2.4 Å", "on_the_relaxed_bare_face": "each element's outermost atom lies at a depth of 0.0 Å for Sn and 0.4 Å for Cu", "bare_work_function_eV": 4.6}, "film": {"formula": "NiSb", "space_group": "P6_3/mmc", "lattice_lengths_A": [3.915, 3.915, 5.102], "face": "(0001)", "cells_in_the_ending": 1, "outer_planes_before_relaxing": "Ni, Sb at 1.3 Å, Ni at 2.6 Å", "on_the_relaxed_bare_face": "each element's outermost atom lies at a depth of 0.0 Å for Ni and 0.8 Å for Sb", "note": "The lattice lengths are the unstrained crystal's, and the bare levels the strained film's.", "bare_work_function_eV": 4.56}, "fit": "7 cells of NiSb(0001) on 4 of Cu₃Sn(001), with [1-100] along [110], in 93.5 Å² and 166 atoms; the film is strained by +2.4% and −1.7% in the plane and −0.1% along its normal", "values": {"work_of_separation_J_per_m2": 2.2, "shortest_distance_across_A": 2.36, "contact_potential_eV": -0.04}, "standard_errors": {}, "definitions": {"work_of_separation_J_per_m2": "The energy to part the interface into two relaxed slabs, with the film still strained.", "shortest_distance_across_A": "The shortest distance between an atom of the substrate and one of the film.", "contact_potential_eV": "The film's work function less the substrate's, on the bare faces that join."}, "search": ["the learned potential PET-MAD, with D3's dispersion, relaxed 32 placings of 2 pairs of endings, and has a work of separation of 2.41 J/m² for this one", "Cu₃Sn ends, before relaxing and in one cell of its face, in CuSn, Cu₂ at 0.9 Å, Cu₂ at 2.4 Å", "NiSb ends, before relaxing and in one cell of its face, in Ni, Sb at 1.3 Å, Ni at 2.6 Å"], "other_endings": ["in the same DFT with NiSb ending in Sb, Ni at 1.3 Å, Sb at 2.6 Å, which ranks 1.16 J/m² behind: contact potential +0.24 eV and work of separation 1.02 J/m², with a bare work function of 4.84 eV for NiSb and Sb–Cu nearest across (its joined cell's furthest atom, of Sb, moved 0.29 Å)"], "bonding": "shortest distance across 2.36 Å (Ni–Cu, the film's atom first); contacts within 1.17 times their covalent radii and 0.7 Å of both atoms' shortest: Ni–Cu 19.2 per nm² at 2.36–2.90 Å, Ni–Sn 8.6 per nm² at 2.48–2.82 Å, Sb–Cu 2.1 per nm² at 2.67–2.76 Å, Sb–Sn 2.1 per nm² at 2.96–3.03 Å", "structure": {"cell_A": [[4.282, 5.459, 0.0], [-8.564, 10.919, 0.0], [0.0, 0.0, 40.32]], "symbols": "Sn Cu Cu Cu Cu Cu Cu Sn Sn Cu Cu Cu Cu Cu Cu Sn Sn Cu Cu Cu Cu Cu Cu Sn Sn Cu Cu Cu Cu Cu Cu Sn Sn Cu Cu Cu Cu Cu Cu Sn Sn Cu Cu Cu Cu Cu Cu Sn Sn Cu Cu Cu Cu Cu Cu Sn Sn Cu Cu Cu Cu Cu Cu Sn Sn Cu Cu Cu Cu Cu Cu Sn Sn Cu Cu Cu Cu Cu Cu Sn Sn Cu Cu Cu Cu Cu Cu Sn Sn Cu Cu Cu Cu Cu Cu Sn Sb Ni Sb Ni Sb Ni Sb Ni Sb Ni Sb Ni Sb Ni Sb Ni Sb Ni Sb Ni Sb Ni Sb Ni Sb Ni Sb Ni Sb Ni Sb Ni Sb Ni Sb Ni Sb Ni Sb Ni Sb Ni Sb Ni Sb Ni Sb Ni Sb Ni Sb Ni Sb Ni Sb Ni Sb Ni Sb Ni Sb Ni Sb Ni Sb Ni Sb Ni Sb Ni", "substrate_atoms": 96, "positions_from_the_learned_potential_A": [[-2.14, 5.46, 7.42], [-2.14, 8.19, 7.82], [-4.28, 9.53, 8.34], [-4.28, 6.85, 8.34], [-2.14, 9.61, 9.87], [-2.14, 6.77, 9.87], [-0.0, 10.92, 10.49], [-4.28, 8.19, 10.72], [-2.14, 5.46, 12.22], [-2.14, 8.19, 12.41], [-4.28, 9.54, 13.1], [-4.28, 6.84, 13.1], [-2.14, 9.57, 14.59], [-2.14, 6.81, 14.59], [-4.27, 5.47, 15.27], [-4.28, 8.21, 15.43], [-2.19, 5.44, 17.07], [-2.16, 8.2, 17.25], [-4.26, 9.58, 17.83], [-4.31, 6.96, 17.73], [-2.13, 9.63, 19.48], [-2.11, 6.8, 19.4], [-0.07, 11.0, 19.67], [-4.38, 8.25, 20.15], [-2.14, 10.92, 7.42], [-2.14, 13.65, 7.82], [-4.28, 14.99, 8.34], [-4.28, 12.31, 8.34], [-6.42, 9.61, 9.87], [-2.14, 12.23, 9.87], [-4.28, 10.92, 10.49], [-4.28, 13.65, 10.72], [-2.14, 10.92, 12.22], [-6.42, 8.19, 12.41], [-4.28, 15.0, 13.1], [-4.28, 12.3, 13.1], [-6.42, 9.57, 14.59], [-2.14, 12.27, 14.59], [-4.26, 10.92, 15.28], [-4.26, 13.64, 15.41], [-2.1, 10.9, 17.0], [-2.16, 13.65, 17.18], [-4.28, 15.02, 17.72], [-4.3, 12.24, 17.77], [-6.52, 9.61, 19.31], [-2.23, 12.23, 19.36], [-4.43, 10.86, 20.06], [-4.38, 13.68, 20.0], [-6.42, 10.92, 7.42], [-6.42, 13.65, 7.82], [-0.0, 4.07, 8.34], [0.0, 1.39, 8.34], [2.14, 4.15, 9.87], [-6.42, 12.23, 9.87], [4.28, 5.46, 10.49], [0.0, 2.73, 10.72], [-6.42, 10.92, 12.22], [2.14, 2.73, 12.41], [0.0, 4.08, 13.1], [-0.0, 1.38, 13.1], [2.14, 4.11, 14.59], [-6.42, 12.27, 14.59], [-8.55, 10.91, 15.27], [0.01, 2.71, 15.38], [-6.41, 10.9, 16.95], [-6.4, 13.59, 17.06], [0.02, 4.1, 17.61], [0.04, 1.39, 17.76], [2.16, 4.12, 19.12], [-6.52, 12.15, 19.45], [4.09, 5.51, 20.05], [0.02, 2.87, 19.98], [2.14, 5.46, 7.42], [2.14, 8.19, 7.82], [-0.0, 9.53, 8.34], [0.0, 6.85, 8.34], [-2.14, 4.15, 9.87], [2.14, 6.77, 9.87], [-0.0, 5.46, 10.49], [0.0, 8.19, 10.72], [2.14, 5.46, 12.22], [2.14, 8.19, 12.41], [0.0, 9.54, 13.1], [0.0, 6.84, 13.1], [-2.14, 4.11, 14.59], [2.14, 6.81, 14.59], [-0.03, 5.47, 15.29], [-0.03, 8.2, 15.42], [2.17, 5.49, 16.91], [-2.13, 2.77, 17.04], [0.01, 9.41, 17.85], [-0.01, 6.86, 17.71], [-2.2, 4.4, 20.17], [2.2, 6.84, 19.17], [0.17, 5.43, 19.72], [0.11, 8.02, 20.2], [-4.14, 14.31, 32.9], [-3.34, 12.21, 31.69], [-6.21, 8.53, 30.5], [-3.35, 12.19, 29.15], [-4.15, 14.3, 27.92], [-3.35, 12.2, 26.64], [-6.19, 8.54, 25.4], [-3.37, 12.22, 24.17], [-4.13, 14.34, 22.87], [-3.23, 12.22, 21.7], [0.75, 1.84, 32.9], [-7.01, 10.65, 31.69], [-5.6, 12.43, 30.5], [-7.02, 10.63, 29.15], [0.74, 1.82, 27.92], [-7.02, 10.64, 26.64], [-5.62, 12.43, 25.36], [-6.99, 10.63, 24.12], [0.7, 1.7, 22.71], [-6.87, 10.56, 21.57], [-2.31, 4.18, 32.9], [-1.51, 2.07, 31.69], [-0.09, 3.85, 30.5], [-1.51, 2.05, 29.15], [-2.32, 4.16, 27.92], [-1.51, 2.06, 26.64], [-0.09, 3.82, 25.35], [-1.52, 1.99, 24.06], [-2.33, 4.2, 22.85], [2.54, 7.54, 21.55], [1.36, 5.74, 32.9], [2.17, 3.63, 31.69], [3.58, 5.41, 30.5], [2.16, 3.61, 29.15], [1.35, 5.72, 27.92], [2.16, 3.62, 26.64], [3.56, 5.4, 25.37], [2.12, 3.6, 24.05], [1.31, 5.63, 22.64], [2.15, 3.46, 21.52], [-1.09, 11.97, 32.9], [-0.28, 9.87, 31.69], [-3.15, 6.19, 30.5], [-0.29, 9.85, 29.15], [-1.09, 11.96, 27.92], [-0.29, 9.86, 26.64], [-3.14, 6.21, 25.42], [-0.28, 9.88, 24.2], [-1.13, 11.99, 22.94], [-0.38, 9.9, 21.74], [-1.7, 8.08, 32.9], [-0.89, 5.97, 31.69], [0.52, 7.75, 30.5], [-0.9, 5.95, 29.15], [-1.7, 8.06, 27.92], [-0.9, 5.96, 26.64], [0.53, 7.73, 25.37], [-0.87, 5.96, 24.15], [-1.72, 8.14, 22.88], [-0.99, 6.07, 21.69], [-4.76, 10.41, 32.9], [-3.95, 8.31, 31.69], [-2.54, 10.09, 30.5], [-3.96, 8.29, 29.15], [-4.76, 10.4, 27.92], [-3.96, 8.3, 26.64], [-2.56, 10.09, 25.41], [-3.95, 8.32, 24.06], [-4.7, 10.42, 22.78], [-3.31, 6.57, 21.62]], "relaxed_positions_A": [[-2.14, 5.46, 7.42], [-2.14, 8.19, 7.82], [-4.28, 9.53, 8.34], [-4.28, 6.85, 8.34], [-2.14, 9.61, 9.87], [-2.14, 6.77, 9.87], [-0.0, 10.92, 10.49], [-4.28, 8.19, 10.72], [-2.14, 5.46, 12.22], [-2.14, 8.19, 12.41], [-4.28, 9.54, 13.1], [-4.28, 6.84, 13.1], [-2.14, 9.57, 14.59], [-2.14, 6.81, 14.59], [-4.27, 5.48, 15.25], [-4.27, 8.2, 15.48], [-2.19, 5.43, 17.08], [-2.17, 8.19, 17.33], [-4.29, 9.59, 17.87], [-4.31, 6.91, 17.78], [-2.14, 9.62, 19.55], [-2.12, 6.76, 19.45], [-0.09, 11.0, 19.75], [-4.42, 8.24, 20.15], [-2.14, 10.92, 7.42], [-2.14, 13.65, 7.82], [-4.28, 14.99, 8.34], [-4.28, 12.31, 8.34], [-6.42, 9.61, 9.87], [-2.14, 12.23, 9.87], [-4.28, 10.92, 10.49], [-4.28, 13.65, 10.72], [-2.14, 10.92, 12.22], [-6.42, 8.19, 12.41], [-4.28, 15.0, 13.1], [-4.28, 12.3, 13.1], [-6.42, 9.57, 14.59], [-2.14, 12.27, 14.59], [-4.28, 10.91, 15.25], [-4.27, 13.64, 15.45], [-2.12, 10.89, 17.02], [-2.17, 13.64, 17.22], [-4.29, 15.0, 17.78], [-4.33, 12.22, 17.82], [-6.54, 9.61, 19.37], [-2.26, 12.21, 19.39], [-4.44, 10.85, 20.13], [-4.4, 13.65, 20.05], [-6.42, 10.92, 7.42], [-6.42, 13.65, 7.82], [0.0, 4.07, 8.34], [0.0, 1.39, 8.34], [2.14, 4.15, 9.87], [-6.42, 12.23, 9.87], [4.28, 5.46, 10.49], [0.0, 2.73, 10.72], [-6.42, 10.92, 12.22], [2.14, 2.73, 12.41], [0.0, 4.08, 13.1], [0.0, 1.38, 13.1], [2.14, 4.11, 14.59], [-6.42, 12.27, 14.59], [-8.56, 10.91, 15.23], [0.0, 2.71, 15.41], [-6.44, 10.89, 16.95], [-6.41, 13.58, 17.12], [0.01, 4.09, 17.66], [0.03, 1.39, 17.81], [2.15, 4.13, 19.18], [-6.52, 12.12, 19.48], [4.12, 5.49, 20.06], [0.02, 2.85, 20.04], [2.14, 5.46, 7.42], [2.14, 8.19, 7.82], [0.0, 9.53, 8.34], [0.0, 6.85, 8.34], [-2.14, 4.15, 9.87], [2.14, 6.77, 9.87], [-0.0, 5.46, 10.49], [0.0, 8.19, 10.72], [2.14, 5.46, 12.22], [2.14, 8.19, 12.41], [0.0, 9.54, 13.1], [0.0, 6.84, 13.1], [-2.14, 4.11, 14.59], [2.14, 6.81, 14.59], [-0.02, 5.47, 15.26], [-0.03, 8.2, 15.46], [2.16, 5.48, 16.93], [-2.14, 2.77, 17.09], [-0.0, 9.42, 17.91], [-0.01, 6.86, 17.77], [-2.22, 4.38, 20.29], [2.2, 6.81, 19.22], [0.12, 5.4, 19.75], [0.12, 7.99, 20.25], [-4.12, 14.33, 32.98], [-3.31, 12.22, 31.76], [-6.18, 8.54, 30.58], [-3.32, 12.2, 29.23], [-4.12, 14.31, 27.99], [-3.32, 12.21, 26.72], [-6.17, 8.55, 25.45], [-3.34, 12.23, 24.23], [-4.09, 14.35, 22.91], [-3.19, 12.22, 21.74], [0.78, 1.85, 32.98], [-6.98, 10.66, 31.76], [-5.57, 12.44, 30.58], [-6.99, 10.64, 29.23], [0.77, 1.83, 27.99], [-6.99, 10.65, 26.72], [-5.59, 12.45, 25.41], [-6.96, 10.66, 24.15], [0.74, 1.75, 22.77], [-6.85, 10.61, 21.61], [-2.28, 4.19, 32.98], [-1.48, 2.08, 31.76], [-0.07, 3.86, 30.58], [-1.49, 2.06, 29.23], [-2.29, 4.17, 27.99], [-1.48, 2.07, 26.72], [-0.06, 3.83, 25.42], [-1.47, 2.01, 24.13], [-2.32, 4.19, 22.95], [2.55, 7.53, 21.62], [1.39, 5.75, 32.98], [2.19, 3.64, 31.76], [3.6, 5.42, 30.58], [2.18, 3.62, 29.23], [1.38, 5.73, 27.99], [2.19, 3.63, 26.72], [3.6, 5.41, 25.43], [2.16, 3.62, 24.12], [1.32, 5.66, 22.73], [2.18, 3.54, 21.58], [-1.06, 11.99, 32.98], [-0.26, 9.88, 31.76], [-3.13, 6.2, 30.58], [-0.26, 9.86, 29.23], [-1.07, 11.97, 27.99], [-0.26, 9.87, 26.72], [-3.12, 6.21, 25.47], [-0.26, 9.87, 24.27], [-1.1, 11.96, 22.99], [-0.33, 9.87, 21.8], [-1.67, 8.09, 32.98], [-0.87, 5.98, 31.76], [0.54, 7.76, 30.58], [-0.88, 5.96, 29.23], [-1.68, 8.07, 27.99], [-0.87, 5.97, 26.72], [0.56, 7.73, 25.43], [-0.84, 5.97, 24.21], [-1.69, 8.13, 22.95], [-0.99, 6.05, 21.75], [-4.73, 10.43, 32.98], [-3.93, 8.32, 31.76], [-2.51, 10.1, 30.58], [-3.93, 8.3, 29.23], [-4.74, 10.41, 27.99], [-3.93, 8.31, 26.72], [-2.53, 10.1, 25.47], [-3.93, 8.32, 24.14], [-4.66, 10.44, 22.84], [-3.3, 6.62, 21.66]], "largest_force_eV_per_A": 0.025}, "notes_on_the_results": {"warnings": ["The joined cell has rearranged, moving an atom of Ni in NiSb by 1.8 Å, and another search could end elsewhere.", "Alone, the slab of NiSb has rearranged, moving an atom of Ni by 2.7 Å. Its bare levels are that slab's, and the work is measured against it."]}, "run_times": ["structure search with the learned potential PET-MAD and D3 (166 atoms): 367 s on 16 vCPUs (AMD EPYC).", "r²SCAN+rVV10 relaxation of a slab in our DFT code, 5 runs (70 to 166 atoms): 102 to 1,867 s each on 16 vCPUs (AMD EPYC, Intel Xeon).", "r²SCAN+rVV10 single point of a slab in our DFT code, 2 runs (166 atoms): 506 to 923 s each on 60 vCPUs (Intel Xeon).", "r²SCAN+rVV10 single point of a slab in our DFT code, 3 runs (70 to 96 atoms): 182 to 358 s each on 16 vCPUs (AMD EPYC, Intel Xeon)."]}